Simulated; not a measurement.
{"formula": "ThP2S6", "space_group": "P4_2/m", "property": "band gap", "method": {"name": "HSE06, without phonons or spin–orbit coupling, but for the values that name the coupling", "program": "dft", "known_error": "In our tests on 150 semiconductors to which it gave 1 to 4 eV, HSE06 missed the measured gap by 0.3 eV on average, and was up to about 1 eV too narrow in ionic ones."}, "notes": ["HSE06's band edges were sought on its k-mesh, at points where the ground state's bands lie at or near their edges, and where its own levels pointed to a narrower gap. So a place that symmetry doesn't fix is usually taken from those bands, and is only rough.", "The change that spin–orbit coupling makes to the gap is from HSE06 made self-consistent with it.", "Coordinates of k are in the reciprocal axes of the conventional cell."], "structure": {"cell": {"a": 6.887, "c": 9.926}, "sites": [["Th", "2e", 0, 0, 0.25], ["P", "4j", 0.0631, 0.3501, 0], ["S", "4j", 0.1787, 0.8237, 0], ["S", "8k", 0.2205, 0.3251, 0.1697]], "relaxed_in": "r²SCAN+rVV10", "starting_structure": "a calculated one from the Materials Project"}, "values": {"band_gap_eV": 3.5, "gap_type": "indirect", "valence_top_at": "R", "conduction_bottom_at": "M", "least_direct_gap_eV": 3.65, "least_direct_gap_at": "near k = (0.04, 0.18, 0)", "band_gap_with_spin_orbit_eV": 3.49, "least_direct_gap_with_spin_orbit_eV": 3.66}, "ground_state": {"method": "r²SCAN+rVV10", "program": "dft", "energy_above_hull_meV_per_atom": 0, "band_gap_eV": 2.94, "band_gap_with_spin_orbit_eV": 2.95, "magnetic_order": "none"}, "run_times": {"this_property": ["HSE06 single point with band energies, 2 runs (18 atoms): 12 s (8 k-points, bands at 2 k-points) and 28 s (32 k-points, bands at 1 k-point) on 16 vCPUs (AMD EPYC).", "HSE06+SOC single point with band energies (18 atoms, 8 k-points, bands at 2 k-points): 82 s on 16 vCPUs (AMD EPYC).", "Together these used 33 vCPU-minutes."]}}